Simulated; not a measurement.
{"material": "amorphous SiO₂/largely crystalline HfO₂ with an oxide layer of 75% Ge and 25% Mg", "family": "dipole layers between amorphous silica and largely crystalline hafnia", "design": {"dopant": "Mg", "codopant": "Ge", "share": 75}, "added_cations_1e14_per_cm2": {"Ge": 5.44, "Mg": 1.81}, "method": "Learned potentials made this structure. NEP89 quenched the two films, and PET-MAD relaxed them, and then, with every mass set to 25 u, melted the middle of the stack at 5000 K, held it at 3200 K for 4.5 ps, cooled it to 1400 K in 9 ps and then to 100 K, and relaxed it. r²SCAN at 500 eV (PAW, Γ point, dipole correction) then relaxed it for up to 12 steps, towards 0.12 eV/Å. Atoms tagged 0 stayed where the potentials put them, and those tagged 2 moved as one body. The undoped stacks' and crystalline oxides' values were calculated beforehand in the DFT code, with the same PAW files. A threshold shift is the vacuum step of a blank, which is the same stack with a layer of HfO₂, less this stack's.", "check_against_measurements": "This method missed its check: for six elements, differences between mean shifts were 0.32 V off, where 0.25 was allowed and predicting no change gives 0.44. That supports a large change's direction, and not its size. The other quantities are unchecked. No measured shift was compared for Ge.", "limits": "There is no silicon channel, gate metal or fixed charge, and the layer was put at the interface by hand. The potentials have no explicit long-range electrostatics. PET-MAD's energies favour large dipoles more than r²SCAN's do, so it probably exaggerates differences between layers. The slab's free faces can set its gap. The melt's height is fixed by an assumed volume for each oxide, which the added thickness mostly repeats.", "note": "This is one small glass. Its step scatters from glass to glass by 0.6 to 1.2 V, depending on the layer, so only the mean of many is a prediction. A state's shares are as the DFT code divides it among the atoms, and another division would give other shares.", "zero_of_the_shifts": "The blank only adds HfO₂ to HfO₂, which should shift nothing, yet its vacuum step lies 0.26 ± 0.05 V from that of the stack with no layer, for an unknown cause. So the zero of these shifts is unsure by about that much, and those from the blank were mostly more negative than the measured ones. This layer's mean shift is negative from the blank and positive from the stack with no layer, so the calculation doesn't show which way it moves a threshold.", "threshold_shift_of_all_cells_V": {"mean": -0.193, "standard_error": 0.07, "cells": 127, "mean_from_the_stack_with_no_layer": 0.063}, "r2SCAN": {"vacuum_step_hafnia_less_silica_eV": -2.211, "slab_gap_eV": 3.479, "highest_filled_state_shares": {"Si": 0.04, "O": 0.95, "Hf": 0.0, "Mg": 0.01, "Ge": 0.0}, "lowest_empty_state_shares": {"Si": 0.01, "O": 0.55, "Hf": 0.23, "Mg": 0.02, "Ge": 0.19}, "threshold_shift_V": 0.299, "largest_force_left_eV_per_angstrom": 0.085, "dopants": {"Ge": {"effective_coordination_number": 4.09, "oxygen_bond_angstrom": 1.769, "share_of_its_oxygens_on_Si": 0.24, "share_of_its_oxygens_on_Hf": 0.62}, "Mg": {"effective_coordination_number": 4.05, "oxygen_bond_angstrom": 2.011, "share_of_its_oxygens_on_Si": 0.57, "share_of_its_oxygens_on_Hf": 0.29}}, "Si_O_Si_bridges": 44, "oxygens_on_one_Si": 8, "O_O_bonds": 0}, "structure_from_the_learned_potentials": {"cell_angstrom": [10.5, 10.5, 29.0], "elements": "Si Si O O O O Si Si O Si Si Si O O Si O O O O O Si Si Si O Si Si O O Si Si O Si O O O O O Si Si O O O O O O O O O O O Si O Si O O O Si O O O Si O O O O O O O O Si Si O O O O O O O O Hf Hf O Hf Hf O O Hf O O Hf Hf O O O Hf O O O O O O O Hf O O Hf Hf Hf Hf O O Hf Hf O O O Hf Hf O O O O O O Hf O O Hf Hf O O O O Hf O O Hf O O O Hf O Hf O O O Mg O Ge O Ge Ge O O O O O O O Ge O Mg Ge O O Ge", "tags": "0101000101110111110101010110000011101111000110111011010110100001100110101222221122222221122112121212111111122221122122211121221212122111112211111111111111111111111111", "positions_angstrom": [[0.085, 1.847, 6.341], [1.002, 8.074, 9.349], [5.733, 1.923, 9.004], [0.321, 4.563, 12.287], [9.48, 2.924, 5.71], [9.494, 8.159, 6.281], [8.336, 3.964, 6.337], [1.391, 8.152, 12.27], [6.788, 7.422, 6.051], [4.344, 3.569, 11.315], [6.885, 1.179, 9.968], [3.554, 1.007, 12.322], [6.843, 3.628, 5.762], [5.672, 8.623, 12.144], [5.156, 9.327, 10.763], [4.144, 6.443, 13.361], [6.356, 10.139, 10.013], [10.381, 8.003, 12.837], [8.656, 5.58, 6.232], [7.922, 8.393, 13.481], [0.212, 9.227, 6.632], [9.705, 3.735, 11.6], [4.4, 2.756, 8.608], [8.166, 4.038, 12.101], [8.275, 7.118, 6.713], [8.743, 6.944, 9.75], [1.276, 8.809, 10.777], [4.267, 8.167, 5.27], [3.259, 9.254, 6.02], [3.869, 7.798, 8.388], [1.657, 8.867, 5.909], [5.261, 3.991, 6.023], [8.783, 1.166, 14.053], [7.887, 5.649, 10.185], [2.305, 8.844, 13.395], [4.216, 2.88, 5.398], [3.98, 10.332, 11.234], [8.678, 1.147, 12.377], [6.507, 7.681, 13.109], [3.642, 3.311, 9.882], [1.594, 2.156, 5.792], [10.28, 0.24, 6.145], [2.362, 7.375, 8.816], [4.699, 8.134, 9.749], [10.119, 0.427, 18.427], [8.092, 7.309, 8.333], [8.331, 1.491, 9.284], [4.682, 2.197, 12.082], [5.705, 4.4, 11.08], [3.715, 9.208, 7.59], [7.114, 5.068, 11.478], [8.452, 8.006, 10.932], [5.203, 6.975, 5.949], [6.78, 6.22, 12.549], [8.313, 3.641, 7.917], [9.868, 2.16, 12.033], [9.026, 8.645, 12.297], [0.012, 2.103, 7.943], [10.356, 6.914, 9.536], [4.516, 6.73, 7.389], [3.172, 1.799, 6.069], [5.078, 5.465, 5.323], [3.427, 1.845, 7.68], [2.006, 6.691, 12.016], [9.849, 3.671, 9.981], [3.462, 0.288, 5.512], [4.916, 3.97, 7.635], [6.538, 2.117, 15.535], [7.278, 1.449, 11.584], [9.313, 2.744, 8.811], [2.756, 5.662, 12.978], [0.502, 9.185, 8.251], [2.112, 1.614, 12.19], [4.276, 4.282, 21.918], [1.8, 2.526, 23.675], [4.609, 6.032, 23.729], [9.859, 2.524, 23.73], [1.8, 6.029, 23.676], [5.534, 2.543, 19.814], [9.427, 5.923, 18.214], [3.166, 9.528, 22.202], [7.049, 9.53, 23.674], [5.754, 7.778, 23.304], [0.502, 4.274, 23.305], [4.276, 0.78, 21.918], [1.748, 7.779, 21.717], [0.501, 7.775, 23.304], [3.094, 7.736, 18.253], [8.121, 2.516, 20.077], [0.505, 0.775, 23.305], [8.417, 9.527, 22.202], [8.708, 6.495, 16.417], [5.598, 5.942, 19.7], [9.529, 0.776, 21.917], [3.966, 2.466, 18.382], [6.999, 7.775, 21.717], [9.332, 1.823, 16.331], [1.8, 9.527, 23.675], [2.168, 4.988, 14.284], [7.05, 6.03, 23.677], [8.141, 4.208, 18.124], [2.817, 9.607, 19.967], [6.767, 4.206, 19.581], [5.472, 4.048, 17.759], [3.833, 2.788, 16.212], [1.573, 7.705, 19.642], [1.472, 4.279, 19.601], [3.165, 6.031, 22.203], [5.751, 0.778, 23.305], [4.608, 9.528, 23.729], [7.046, 2.527, 23.674], [3.796, 9.724, 18.069], [7.371, 7.887, 16.317], [9.859, 6.025, 23.727], [1.749, 4.278, 21.719], [5.861, 7.337, 17.576], [8.416, 2.525, 22.203], [8.416, 6.026, 22.202], [4.606, 2.531, 23.73], [8.131, 9.674, 20.094], [2.84, 2.551, 20.076], [5.541, 9.383, 19.491], [9.526, 4.274, 21.918], [0.338, 2.523, 19.763], [3.166, 2.53, 22.202], [6.998, 0.777, 21.718], [0.123, 4.245, 17.895], [5.751, 4.279, 23.306], [9.354, 2.533, 18.382], [6.996, 4.279, 21.719], [8.155, 6.087, 19.91], [1.749, 0.78, 21.717], [9.527, 7.777, 21.915], [6.697, 7.735, 19.566], [3.788, 5.935, 16.251], [2.906, 5.961, 20.046], [6.55, 0.746, 19.588], [2.813, 4.306, 18.065], [4.277, 7.78, 21.916], [9.859, 9.525, 23.729], [1.316, 0.694, 19.701], [0.396, 5.988, 19.751], [4.133, 6.009, 18.257], [5.099, 0.806, 18.02], [0.938, 2.792, 14.872], [0.839, 10.5, 14.993], [1.528, 3.259, 13.019], [7.595, 9.832, 15.943], [4.813, 6.086, 14.901], [3.186, 4.36, 12.1], [9.536, 9.301, 18.93], [7.704, 1.022, 16.188], [5.819, 4.645, 14.889], [2.541, 0.884, 18.099], [8.13, 8.293, 18.198], [3.764, 0.514, 13.887], [0.34, 9.378, 20.195], [5.989, 7.465, 14.713], [3.29, 9.496, 16.146], [2.542, 10.035, 14.669], [9.196, 10.19, 11.968], [2.205, 4.027, 15.948], [10.383, 1.459, 14.912], [0.047, 7.923, 18.219], [7.643, 1.239, 17.974], [5.464, 3.384, 16.034]]}, "structure_after_r2SCAN": {"cell_angstrom": [10.5, 10.5, 29.0], "elements": "Si Si O O O O Si Si O Si Si Si O O Si O O O O O Si Si Si O Si Si O O Si Si O Si O O O O O Si Si O O O O O O O O O O O Si O Si O O O Si O O O Si O O O O O O O O Si Si O O O O O O O O Hf Hf O Hf Hf O O Hf O O Hf Hf O O O Hf O O O O O O O Hf O O Hf Hf Hf Hf O O Hf Hf O O O Hf Hf O O O O O O Hf O O Hf Hf O O O O Hf O O Hf O O O Hf O Hf O O O Mg O Ge O Ge Ge O O O O O O O Ge O Mg Ge O O Ge", "tags": "0101000101110111110101010110000011101111000110111011010110100001100110101222221122222221122112121212111111122221122122211121221212122111112211111111111111111111111111", "positions_angstrom": [[0.085, 1.847, 6.341], [1.004, 8.087, 9.348], [5.733, 1.923, 9.004], [0.43, 4.528, 12.244], [9.48, 2.924, 5.71], [9.494, 8.159, 6.281], [8.336, 3.964, 6.337], [1.304, 8.185, 12.246], [6.788, 7.422, 6.051], [4.377, 3.562, 11.331], [6.884, 1.199, 9.956], [3.548, 0.991, 12.353], [6.843, 3.628, 5.762], [5.627, 8.646, 12.142], [5.14, 9.351, 10.755], [3.999, 6.56, 13.302], [6.362, 10.159, 10.045], [10.294, 8.017, 12.803], [8.656, 5.58, 6.232], [7.844, 8.371, 13.489], [0.212, 9.227, 6.632], [9.751, 3.744, 11.612], [4.4, 2.756, 8.608], [8.253, 4.134, 12.172], [8.275, 7.118, 6.713], [8.73, 6.978, 9.758], [1.248, 8.861, 10.764], [4.267, 8.167, 5.27], [3.259, 9.254, 6.02], [3.869, 7.798, 8.388], [1.657, 8.867, 5.909], [5.261, 3.991, 6.023], [8.659, 1.266, 14.068], [7.898, 5.676, 10.217], [2.168, 8.874, 13.412], [4.216, 2.88, 5.398], [3.966, 10.36, 11.226], [8.61, 1.207, 12.391], [6.425, 7.679, 13.106], [3.668, 3.293, 9.905], [1.594, 2.156, 5.792], [10.28, 0.24, 6.145], [2.362, 7.375, 8.816], [4.693, 8.153, 9.749], [9.863, 0.519, 18.442], [8.092, 7.309, 8.333], [8.337, 1.487, 9.284], [4.647, 2.205, 12.147], [5.78, 4.321, 11.093], [3.715, 9.208, 7.59], [7.14, 5.076, 11.507], [8.39, 8.064, 10.909], [5.203, 6.975, 5.949], [6.693, 6.213, 12.558], [8.313, 3.641, 7.917], [9.854, 2.169, 12.072], [8.933, 8.671, 12.299], [0.012, 2.103, 7.943], [10.346, 6.943, 9.574], [4.516, 6.73, 7.389], [3.172, 1.799, 6.069], [5.078, 5.465, 5.323], [3.427, 1.845, 7.68], [1.895, 6.72, 11.967], [9.832, 3.665, 9.995], [3.462, 0.288, 5.512], [4.916, 3.97, 7.635], [6.401, 2.264, 15.507], [7.246, 1.544, 11.564], [9.313, 2.744, 8.811], [2.67, 5.682, 12.891], [0.502, 9.185, 8.251], [2.087, 1.567, 12.284], [3.974, 4.372, 21.91], [1.497, 2.617, 23.668], [4.306, 6.122, 23.722], [9.556, 2.615, 23.722], [1.498, 6.12, 23.668], [5.261, 2.649, 19.792], [9.181, 5.974, 18.206], [2.864, 9.619, 22.195], [6.746, 9.621, 23.666], [5.451, 7.868, 23.296], [0.2, 4.364, 23.297], [3.974, 0.87, 21.911], [1.446, 7.87, 21.709], [0.199, 7.866, 23.296], [2.819, 7.832, 18.262], [7.832, 2.581, 20.063], [0.202, 0.865, 23.297], [8.114, 9.618, 22.194], [8.444, 6.602, 16.461], [5.332, 6.045, 19.681], [9.226, 0.867, 21.91], [3.72, 2.547, 18.359], [6.696, 7.866, 21.709], [9.176, 1.886, 16.344], [1.497, 9.617, 23.668], [2.183, 4.983, 14.235], [6.748, 6.121, 23.669], [7.898, 4.291, 18.143], [2.539, 9.698, 19.972], [6.492, 4.308, 19.565], [5.256, 4.152, 17.74], [3.648, 2.855, 16.207], [1.288, 7.791, 19.639], [1.222, 4.361, 19.58], [2.863, 6.122, 22.195], [5.449, 0.868, 23.297], [4.306, 9.618, 23.721], [6.744, 2.617, 23.666], [3.555, 9.81, 18.081], [7.142, 8.013, 16.3], [9.557, 6.116, 23.719], [1.446, 4.369, 21.712], [5.617, 7.467, 17.575], [8.113, 2.615, 22.196], [8.114, 6.116, 22.194], [4.304, 2.622, 23.723], [7.866, 9.767, 20.108], [2.569, 2.646, 20.059], [5.277, 9.487, 19.519], [9.224, 4.364, 21.911], [0.068, 2.61, 19.773], [2.864, 2.621, 22.194], [6.696, 0.868, 21.71], [-0.119, 4.312, 17.89], [5.449, 4.37, 23.298], [9.104, 2.612, 18.383], [6.694, 4.37, 21.712], [7.887, 6.212, 19.885], [1.446, 0.871, 21.71], [9.225, 7.867, 21.907], [6.444, 7.854, 19.539], [3.597, 6.076, 16.236], [2.628, 6.043, 20.039], [6.304, 0.858, 19.562], [2.574, 4.4, 18.037], [3.975, 7.87, 21.908], [9.556, 9.616, 23.721], [1.055, 0.784, 19.694], [0.126, 6.062, 19.748], [3.882, 6.122, 18.233], [4.858, 0.89, 18.022], [0.799, 2.886, 14.893], [0.736, 10.604, 14.998], [1.566, 3.233, 13.065], [7.35, 9.947, 15.851], [4.596, 6.167, 14.856], [3.227, 4.403, 12.067], [9.268, 9.4, 18.932], [7.533, 1.12, 16.134], [5.582, 4.718, 14.865], [2.297, 0.969, 18.096], [7.836, 8.52, 18.156], [3.758, 0.457, 13.905], [0.066, 9.468, 20.207], [5.844, 7.492, 14.69], [3.115, 9.566, 16.158], [2.426, 10.093, 14.648], [9.089, 10.227, 12.033], [2.048, 4.118, 15.933], [10.252, 1.548, 14.928], [-0.241, 8.006, 18.238], [7.399, 1.332, 17.93], [5.273, 3.47, 16.028]]}, "run_times": ["melt and quench of 2 cells with the learned potential PET-MAD, 64 runs (166 atoms): 1,960 to 6,501 s each on 4 vCPUs (AMD EPYC, Intel Xeon).", "r²SCAN relaxation, 128 runs (166 atoms): 92 to 930 s each on 16 vCPUs (AMD EPYC, Intel Xeon).", "HSE06 single point, 4 runs (166 atoms): 463 to 975 s each on 16 vCPUs (AMD EPYC, Intel Xeon)."]}